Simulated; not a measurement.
{"formula": "NiS", "space_group": "R3m", "property": "relaxed structure and ground state", "method": {"name": "AM05", "program": "VASP 6.6.1", "in_general": "The crystal is relaxed with density functional theory in VASP, a plane-wave PAW code, using AM05, a GGA functional, with spin. DFT starts from a learned potential's guess (PET-MAD or PET-OMat) where that lies near the starting structure, and from the starting structure too where the guess goes far. A few collinear magnetic orders are tried wherever a moment survives, and the relaxation keeps the starting symmetry unless such an order lowers it. All this is at 0 K, for perfectly ordered crystals, without zero-point energy, spin–orbit coupling, a Hubbard U or long-range dispersion forces. VASP gives the energies, forces and stresses, and our own optimiser moves the atoms and the cell, with the stress corrected for the finite cutoff."}, "structure": {"cell": {"a": 9.409, "c": 3.092}, "sites": [["Ni", "9b", 0.0881, 0.9119, 0], ["S", "9b", 0.2211, 0.7789, 0.145]], "relaxed_in": "AM05", "starting_structure": "a measured one from the Crystallography Open Database", "before_relaxation": {"space_group": "R3m", "cell": {"a": 9.607, "c": 3.143}, "sites": [["Ni", "9b", 0.0877, 0.9123, 0], ["S", "9b", 0.2211, 0.7789, 0.1421]]}}, "values": {"volume_Å3_per_atom": 13.17, "density_g_per_cm3": 5.72, "band_gap_eV": 0.0, "magnetic_order": "none"}, "measured": ["Measured at an unlisted temperature: a = 9.607 Å and c = 3.143 Å (Grice and Ferguson, The Canadian Mineralogist 12, 248, 1974; COD 9004078). The relaxed volume is 5.6% smaller. In the measured cell, the relaxed fractional coordinates put every atom within 0.01 Å of its measured place."], "notes_on_the_results": {"notes": ["Relaxed NiS: space group R3m, 6 atoms in the primitive cell, 13.17 Å³ per atom, 5.72 g/cm³", "Neighbours: Ni has 5 S (1 at 2.21, 2 at 2.23 and 2 at 2.32 Å) and 2 Ni at 2.49 Å. S has 5 Ni (1 at 2.21, 2 at 2.23 and 2 at 2.32 Å).", "Elemental S couldn't be calculated in AM05, so there is no formation energy.", "Magnetism: no moments. No lower state came from starting with parallel or opposed spins.", "Band gap (AM05): none, so it is a metal. The density of states at the Fermi level, averaged over about 0.1 eV, is 0.47 per eV per atom."]}, "run_times": {"this_calculation": ["VASP, AM05 single point, 10 runs: from 25 s (6 atoms, 350 k-points, light settings) to 3.8 min (12 atoms, 180 k-points, spin-polarised, light settings) on 16 vCPUs, summing to 15 min.", "The learned potential PET-OMat, finite-difference Hessian to precondition DFT's relaxation (6 atoms): 10 s on 4 vCPUs (AMD EPYC).", "VASP, AM05 relaxation (6 atoms, 250 k-points, 4 steps): 73 s on 16 vCPUs (AMD EPYC).", "VASP, AM05 single point with band energies (6 atoms, 686 k-points, bands at 184 k-points): 88 s on 16 vCPUs (AMD EPYC).", "Together these used 4.7 vCPU-hours."]}}